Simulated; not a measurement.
{"step": "SiClF* → SiF* + Cl*", "face": "HfSi(210)", "about": "Part of a network of reactions for the thermal atomic layer deposition of HfSi on itself. The slab was cut from the crystal at rev-vdW-DF2's lattice (a = 6.878, b = 3.778, c = 5.234 Å), and is 6.0 Å thick, with its lowest 42% of atoms held and Si outermost. In rev-vdW-DF2 it had the lowest surface energy of 39 endings of 9 low-index faces that aren't polar, each in its smallest cell, at chemical potentials midway between those of the film's equilibria with its two neighbouring solids. In rev-vdW-DF2's tests of this slab with Cl, CO and an adatom, a finer k-mesh than the energies' moved an energy of adsorption by up to 0.004 eV (0.2%), a wider cell (where the site was the same) by 0.009 eV (0.5%), and more held layers by 0.07 eV (4.1%), where the percentages are of those energies' mean size.", "method": "Plane-wave PAW DFT in our DFT code. rev-vdW-DF2 made the structures and vibrations, from starts that learned potentials proposed, and r²SCAN+rVV10, optB88-vdW and RPBE are single points on those structures. optB88-vdW is close kin to rev-vdW-DF2, so their agreement shows little, and RPBE has no dispersion, so it binds large fragments too weakly. A star marks what is adsorbed. Each fragment is alone in its cell on a clean face, where a film that grows is crowded and rough. Energies are electronic, with no zero-point energy unless they say so. The slab is Hf24Si24, with its lowest 20 atoms held, in a cell of 1.07 nm² by 22.5 Å, with a dipole correction. Its k-mesh is 2×2 shifted for structures and 3×3 for energies, which are extrapolated from a Gaussian smearing of 0.2 eV. Each energy had a search for lower electronic states. rev-vdW-DF2's also tested for a magnet, and the other methods have spin only where it found one. Wavenumbers are with the slab held still, so by the reduced mass the stretch of a bond to one of its atoms is too low, by up to about half where that atom is much the lighter. Reactants and products are each at their lowest found, and apart, from runs that aren't among those timed here. Atoms count as bonded within 1.22 times the sum of their covalent radii plus 0.1 Å, and hollows of different stacking aren't told apart.", "search": "The learned potential PET-MAD began 18 scans and 40 guesses with the bonds half made, and refined the lowest, which it also tried at 24 other places. Another learned potential climbed from 32 copies of the lowest tops. DFT tried 4 of the lowest paths, and a lower one may exist. Moves between sites and conformers are taken to be faster than the step. One calculator jumped between all these structures, which is the likely cause of any warning on its trajectory's energy.", "known_errors": ["Against 15 barriers of small molecules on Ru, Rh, Ir and NiAl, derived from measurements (three are those of functionals that match molecular beams, one of them RPBE), the mean absolute error was 0.41 eV (46% of the mean size) in rev-vdW-DF2, 0.50 (55%) in r²SCAN+rVV10, 0.35 (39%) in optB88-vdW and 0.16 (18%) in RPBE. On average rev-vdW-DF2 put the 7 from the gas 0.56 eV (77%) too low, the 5 splittings on the surface 0.29 eV (31%) too low and the 3 recombinations 0.28 eV (22%) too high. In rev-vdW-DF2, 29 differences between them of over 0.2 eV (0.87 on average) were 58% off, and 86% had the right sign. So rev-vdW-DF2 missed our pass mark (0.2 eV and 25%, with differences under 50% off and 85% right in sign). RPBE met it. Trends between faces are barely tested. No measured case had a halogen, a precursor or a large ligand, or was on Mo or a silicide.", "A random 162 steps were searched again on PET-MAD alone, about three times as hard and from another seed. In rev-vdW-DF2 its top was over 0.1 eV lower (about 14% of a typical barrier) in 24, and that much higher in 11. Only 10 of the lower ones were converged saddles that lead to the products, and those were at most 0.5 eV lower.", "As a test of the program alone, VASP made r²SCAN+rVV10 single points on the same structures for 1099 steps of smaller fragments without spin. Its barriers differed from our DFT code's by a mean 0.004 eV (0.6% of their mean size), and by at most 0.03."], "outcome": "The top is a saddle that was converged on DFT's forces, with a negative curvature along its mode. DFT relaxations from its two sides gave the structures before and after it. Those could stop at 0.05 eV/Å, so either may be a shelf and no true minimum.", "top_above_the_reactants_eV": {"rev-vdW-DF2": 0.18, "r²SCAN+rVV10": 0.21, "optB88-vdW": 0.16, "RPBE": 0.18, "range": "0.05 eV, 27% of their mean size (0.05 eV without RPBE)"}, "reaction_energy_eV": {"rev-vdW-DF2": -0.07, "r²SCAN+rVV10": 0.03, "optB88-vdW": -0.16, "RPBE": -0.02, "range": "0.19 eV, of values near zero (0.19 eV without RPBE)", "signs": "too near zero to tell"}, "rates": {"about": "By transition-state theory, at kT/h over the highest in free energy of the top and the two sides, with no tunnelling, diffusion or count of equivalent paths. Where two fragments meet, a constant is per site, and is to be multiplied by both coverages. The adsorbate's atoms vibrate harmonically on a rigid slab, with imaginary modes and those under 50 cm⁻¹ raised to that, which understates the entropy of what is loosely bound.", "°C": [200, 300, 400], "forward": {"rev-vdW-DF2_zero_point_change_to_the_top_eV": -0.01, "rev-vdW-DF2_prefactor_over_the_top_at_300_°C_per_s": "4.4e+12", "log10_rate_constant_per_s": {"rev-vdW-DF2": [10.8, 11.2, 11.4], "r²SCAN+rVV10": [10.5, 10.9, 11.2], "optB88-vdW": [11.1, 11.4, 11.6], "RPBE": [10.8, 11.2, 11.4], "range": [0.6, 0.5, 0.4], "range_without_RPBE": [0.6, 0.5, 0.4]}}, "backward": {"rev-vdW-DF2_zero_point_change_to_the_top_eV": 0.01, "rev-vdW-DF2_prefactor_over_the_top_at_300_°C_per_s": "3.6e+12", "log10_rate_constant_per_s": {"rev-vdW-DF2": [9.8, 10.3, 10.6], "r²SCAN+rVV10": [10.6, 11.0, 11.2], "optB88-vdW": [9.1, 9.7, 10.1], "RPBE": [10.4, 10.8, 11.0], "range": [1.5, 1.3, 1.1], "range_without_RPBE": [1.5, 1.3, 1.1]}}}, "in_rev-vdW-DF2": {"apart": {"SiClF*": "Si to 2 Hf and 1 Si; Cl to 1 Hf", "Cl*": "Cl to 1 Hf", "SiF*": "F to 1 Hf; Si to 2 Hf and 1 Si"}, "along_the_path": {"before": {"eV_against_the_top_on_the_structures_mesh": -0.09, "parting_Si2–Cl3_Å": 2.28, "bonded": "Si to 2 Hf and 1 Si; Cl to 1 Hf"}, "top": {"eV_against_the_top_on_the_structures_mesh": 0.0, "parting_Si2–Cl3_Å": 2.79, "bonded": "Si to 2 Hf and 1 Si; Cl to 1 Hf"}, "after": {"eV_against_the_top_on_the_structures_mesh": -0.04, "parting_Si2–Cl3_Å": 3.4, "bonded": "Si to 2 Hf and 1 Si; Cl to 1 Hf"}}, "at_the_top": {"bonds_to_the_slab_Å": {"Si2–Si(s)": [2.37], "Si2–Hf(s)": [2.54, 3.22], "Cl3–Hf(s)": [2.45]}, "own_bonds_Å": {"F1–Si2": 1.61}, "bader_charge_e": -0.73, "bader_charges_e": {"F1": -0.86, "Si2": 0.75, "Cl3": -0.62}, "work_function_eV": {"clean": 4.4, "with_it": 4.96}, "d_band_centre_of_the_bonded_atoms_when_clean_eV": 1.42, "largest_move_of_a_slab_atom_Å": 0.28, "wavenumbers_cm-1": "71i 71 86 96 168 226 238 283 841", "structure_Å": "F1 0.00 0.00 2.98; Si2 -0.61 0.03 1.49; Cl3 -1.92 -2.30 2.28; Hf(s) -1.26 0.85 -0.83; Hf(s) -1.89 -2.42 -0.17; Si(s) 0.56 -1.28 -0.10"}}, "run_times": ["a search for a fragment's poses with the learned potential PET-MAD (51 atoms): 134 s on 16 vCPUs (AMD EPYC).", "a search for a step's saddles with the learned potential PET-MAD (51 atoms): 156 s on 16 vCPUs (Intel Xeon).", "rev-vdW-DF2 search for a saddle and its ends in our DFT code, with the learned potential PET-MAD choosing the steps, 2 runs (51 atoms): 215 to 423 s each on 16 vCPUs (AMD EPYC, Intel Xeon).", "rev-vdW-DF2 relaxation of a slab in our DFT code (48 atoms): 69 s on 16 vCPUs (Intel Xeon).", "rev-vdW-DF2 single point on a slab in our DFT code, with a search for lower electronic states, 3 runs (48 to 51 atoms): 25 to 276 s each on 16 vCPUs (AMD EPYC, Intel Xeon).", "r²SCAN+rVV10 single point on a slab in our DFT code, with a search for lower electronic states, 2 runs (48 to 51 atoms): 90 to 101 s each on 16 vCPUs (AMD EPYC).", "optB88-vdW single point on a slab in our DFT code, with a search for lower electronic states, 2 runs (48 to 51 atoms): 36 to 50 s each on 16 vCPUs (AMD EPYC).", "RPBE single point on a slab in our DFT code, with a search for lower electronic states, 2 runs (48 to 51 atoms): 24 to 46 s each on 16 vCPUs (AMD EPYC, Intel Xeon).", "searches for saddles and their ends with a learned potential, and not DFT (51 atoms): 19 s on one shared H100.", "rev-vdW-DF2 force constants of an adsorbate by finite differences in our DFT code (51 atoms): 395 s on 16 vCPUs (AMD EPYC)."]}